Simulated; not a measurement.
{"step": "AlH2(MeCp)* → AlH2* + (MeCp)*", "abbreviations": {"MeCp": "methylcyclopentadienyl, C6H7"}, "face": "D0₂₃-ZrAl₃(110)", "about": "Part of a network of reactions for the thermal atomic layer deposition of ZrAl3 on itself. The slab was cut from the crystal at rev-vdW-DF2's lattice (a = 4.007, c = 17.296 Å), and is 8.6 Å thick, with its lowest 57% of atoms held and Al outermost. In rev-vdW-DF2 it had the lowest surface energy of 26 endings of 5 low-index faces that aren't polar, each in its smallest cell, at chemical potentials midway between those of the film's equilibria with its two neighbouring solids. In rev-vdW-DF2's tests of this slab with Cl, CO and an adatom, a finer k-mesh than the energies' moved an energy of adsorption by up to 0.03 eV (1.9%), a wider cell (where the site was the same) by 0.01 eV (0.7%), and more held layers by 0.05 eV (3.6%), where the percentages are of those energies' mean size. The film is taken to be this form of the crystal, though it may grow in another, or be amorphous.", "method": "Plane-wave PAW DFT in our DFT code. rev-vdW-DF2 made the structures and vibrations, from starts that learned potentials proposed, and r²SCAN+rVV10, optB88-vdW and RPBE are single points on those structures. optB88-vdW is close kin to rev-vdW-DF2, so their agreement shows little, and RPBE has no dispersion, so it binds large fragments too weakly. A star marks what is adsorbed. Each fragment is alone in its cell on a clean face, where a film that grows is crowded and rough. Energies are electronic, with no zero-point energy unless they say so. The slab is Al66Zr18, with its lowest 48 atoms held, in a cell of 1.47 nm² by 25 Å, with a dipole correction. Its k-mesh is 2×2 shifted for structures and 3×3 shifted for energies, which are extrapolated from a Gaussian smearing of 0.2 eV. Each energy had a search for lower electronic states. rev-vdW-DF2's also tested for a magnet, and the other methods have spin only where it found one. Wavenumbers are with the slab held still, so by the reduced mass the stretch of a bond to one of its atoms is too low, by up to about half where that atom is much the lighter. Reactants and products are each at their lowest found, and apart, from runs that aren't among those timed here. Free molecules and solids were relaxed in rev-vdW-DF2 too, in cells and meshes of their own, and each method has one cutoff for them and the slab. Atoms count as bonded within 1.22 times the sum of their covalent radii plus 0.1 Å, and hollows of different stacking aren't told apart.", "search": "The learned potential PET-MAD began 32 scans, and refined the lowest, which it also tried at 24 other places. Another learned potential climbed from 32 copies of the lowest tops. DFT tried 3 of the lowest paths, and a lower one may exist. Moves between sites and conformers are taken to be faster than the step. One calculator jumped between all these structures, which is the likely cause of any warning on its trajectory's energy.", "known_errors": ["Against 15 barriers of small molecules on Ru, Rh, Ir and NiAl, derived from measurements (three are those of functionals that match molecular beams, one of them RPBE), the mean absolute error was 0.41 eV (46% of the mean size) in rev-vdW-DF2, 0.50 (55%) in r²SCAN+rVV10, 0.35 (39%) in optB88-vdW and 0.16 (18%) in RPBE. On average rev-vdW-DF2 put the 7 from the gas 0.56 eV (77%) too low, the 5 splittings on the surface 0.29 eV (31%) too low and the 3 recombinations 0.28 eV (22%) too high. In rev-vdW-DF2, 29 differences between them of over 0.2 eV (0.87 on average) were 58% off, and 86% had the right sign. So rev-vdW-DF2 missed our pass mark (0.2 eV and 25%, with differences under 50% off and 85% right in sign). RPBE met it. Trends between faces are barely tested. No measured case had a halogen, a precursor or a large ligand, or was on Mo or a silicide.", "In all 26 whole reactions that were checked against tabulated enthalpies (of metal halides, carbonyls and RuO₄), all four methods put the way from the gaseous precursor to the film too far uphill, by a mean 1.6 to 1.9 eV a molecule (47% to 57% of the mean size). Their spread doesn't show this error, and how it's shared among the steps is unknown.", "A random 162 steps were searched again on PET-MAD alone, about three times as hard and from another seed. In rev-vdW-DF2 its top was over 0.1 eV lower (about 14% of a typical barrier) in 24, and that much higher in 11. Only 10 of the lower ones were converged saddles that lead to the products, and those were at most 0.5 eV lower.", "As a test of the program alone, VASP made r²SCAN+rVV10 single points on the same structures for 1099 steps of smaller fragments without spin. Its barriers differed from our DFT code's by a mean 0.004 eV (0.6% of their mean size), and by at most 0.03."], "outcome": "The top is a saddle that was converged on DFT's forces, with a negative curvature along its mode. DFT relaxations from its two sides gave the structures before and after it. Those could stop at 0.05 eV/Å, so either may be a shelf and no true minimum.", "top_above_the_reactants_eV": {"rev-vdW-DF2": 0.64, "r²SCAN+rVV10": 0.68, "optB88-vdW": 0.63, "RPBE": 0.59, "range": "0.09 eV, 14% of their mean size (0.05 eV without RPBE)"}, "top_above_the_free_molecule_eV": {"rev-vdW-DF2": -1.96, "r²SCAN+rVV10": -2.07, "optB88-vdW": -1.94, "RPBE": -0.96, "range": "1.11 eV, 64% of their mean size (0.13 eV without RPBE)", "signs": "agree"}, "reaction_energy_eV": {"rev-vdW-DF2": 0.44, "r²SCAN+rVV10": 0.5, "optB88-vdW": 0.43, "RPBE": 0.33, "range": "0.17 eV, 40% of their mean size (0.07 eV without RPBE)", "signs": "agree"}, "rates": {"about": "By transition-state theory, at kT/h over the highest in free energy of the top and the two sides, with no tunnelling, diffusion or count of equivalent paths. Where two fragments meet, a constant is per site, and is to be multiplied by both coverages. The adsorbate's atoms vibrate harmonically on a rigid slab, with imaginary modes and those under 50 cm⁻¹ raised to that, which understates the entropy of what is loosely bound.", "°C": [200, 300, 400], "forward": {"rev-vdW-DF2_zero_point_change_to_the_top_eV": -0.05, "rev-vdW-DF2_prefactor_over_the_top_at_300_°C_per_s": "1.2e+13", "log10_rate_constant_per_s": {"rev-vdW-DF2": [6.8, 8.0, 8.8], "r²SCAN+rVV10": [6.3, 7.5, 8.4], "optB88-vdW": [6.9, 8.0, 8.8], "RPBE": [7.3, 8.4, 9.2], "range": [1.0, 0.9, 0.8], "range_without_RPBE": [0.6, 0.5, 0.4]}}, "backward": {"rev-vdW-DF2_zero_point_change_to_the_top_eV": -0.01, "rev-vdW-DF2_prefactor_over_the_top_at_300_°C_per_s": "1.9e+12", "log10_rate_constant_per_s": {"rev-vdW-DF2": [10.3, 10.6, 10.9], "r²SCAN+rVV10": [10.3, 10.7, 10.9], "optB88-vdW": [10.2, 10.6, 10.8], "RPBE": [9.6, 10.1, 10.4], "range": [0.7, 0.6, 0.5], "range_without_RPBE": [0.1, 0.1, 0.1]}}, "from_the_gas": {"about": "Of an ideal gas that is trapped at every collision, and then either leaves or takes this step, on 15 sites a nm².", "collisions_per_site_and_s_at_10_Pa": [7800.0, 7100.0, 6500.0], "log10_chance_per_collision": {"rev-vdW-DF2": [0.0, 0.0, 0.0], "r²SCAN+rVV10": [0.0, 0.0, 0.0], "optB88-vdW": [0.0, 0.0, 0.0], "RPBE": [0.0, 0.0, 0.0], "range": [0.0, 0.0, 0.0], "range_without_RPBE": [0.0, 0.0, 0.0]}}}, "in_rev-vdW-DF2": {"apart": {"AlH2(MeCp)*": "Al to 2 Al and 1 Zr; H to 1 Al (×2)", "AlH2*": "Al to 3 Al and 1 Zr; H to 1 Al", "(MeCp)*": "C to 1 Al (×2)"}, "along_the_path": {"before": {"eV_against_the_top_on_the_structures_mesh": -0.23, "parting_Al1–C13_Å": 2.07, "bonded": "Al to 3 Al and 1 Zr; H to 1 Al (×2)"}, "top": {"eV_against_the_top_on_the_structures_mesh": 0.0, "parting_Al1–C13_Å": 2.38, "bonded": "Al to 3 Al and 1 Zr; C to 1 Al (×2); H to 1 Al"}, "after": {"eV_against_the_top_on_the_structures_mesh": -0.11, "parting_Al1–C13_Å": 3.1, "bonded": "Al to 3 Al and 1 Zr; C to 1 Al (×2); H to 1 Al"}}, "at_the_top": {"bonds_to_the_slab_Å": {"Al1–Al(s)": [2.67, 2.96, 3.07], "Al1–Zr(s)": [2.83], "C9–Al(s)": [2.54], "C11–Al(s)": [2.26], "H16–Al(s)": [1.73]}, "own_bonds_Å": {"C2–C6": 1.5, "C6–C7": 1.41, "C7–C9": 1.41, "C9–C11": 1.44, "Al1–C13": 2.38, "C6–C13": 1.42, "C11–C13": 1.45, "Al1–H15": 1.61, "Al1–H16": 1.84}, "bader_charge_e": -1.18, "bader_charges_e": {"Al1": 1.16, "C2": 0.03, "C6": -0.02, "C7": -0.06, "C9": -0.25, "C11": -0.38, "C13": -0.32}, "work_function_eV": {"clean": 4.21, "with_it": 3.95}, "d_band_centre_of_the_bonded_atoms_when_clean_eV": 1.24, "largest_move_of_a_slab_atom_Å": 0.14, "wavenumbers_cm-1": "41i 46 56 64 99 127 155 172 231 253 299 331 443 513 567 594 611 616 720 744 771 802 847 918 963 970 979 1011 1014 1042 1182 1219 1318 1330 1362 1365 1375 1425 1439 1470 1759 2892 2981 3027 3054 3056 3099 3110", "structure_Å": "Al1 0.00 0.00 1.34; C2 0.83 2.70 3.49; H3 0.11 2.16 4.12; H4 0.26 3.15 2.65; H5 1.25 3.54 4.06; C6 1.92 1.80 3.00; C7 3.22 2.19 2.64; H8 3.59 3.22 2.66; C9 3.96 1.06 2.24; H10 5.05 0.98 2.17; C11 3.10 -0.10 2.30; H12 3.46 -1.11 2.46; C13 1.83 0.39 2.81; H14 1.14 -0.26 3.37; H15 -1.15 0.27 2.43; H16 0.34 -1.78 1.71; Zr(s) 0.20 0.30 -1.47; Al(s) 2.67 -0.23 0.09; Al(s) 0.69 -2.25 0.08; Al(s) -2.44 0.86 -0.33; Al(s) 4.64 1.93 -0.05"}}, "notes": ["No barrier was sought between the gas and its adsorbed state."], "run_times": ["a search for a fragment's poses with the learned potential PET-MAD (100 atoms): 1,203 s on 16 vCPUs (Intel Xeon).", "a search for a step's saddles with the learned potential PET-MAD (100 atoms): 1,633 s on 16 vCPUs (AMD EPYC).", "rev-vdW-DF2 search for a saddle and its ends in our DFT code, with the learned potential PET-MAD choosing the steps, 2 runs (100 atoms): 500 to 997 s each on 16 vCPUs (AMD EPYC, Intel Xeon).", "rev-vdW-DF2 relaxation of a slab in our DFT code (84 atoms): 34 s on 16 vCPUs (Intel Xeon).", "rev-vdW-DF2 single point on a slab in our DFT code, with a search for lower electronic states, 3 runs (84 to 100 atoms): 63 to 296 s each on 16 vCPUs (AMD EPYC, Intel Xeon).", "r²SCAN+rVV10 single point on a slab in our DFT code, with a search for lower electronic states, 2 runs (84 to 100 atoms): 99 to 109 s each on 16 vCPUs (AMD EPYC).", "optB88-vdW single point on a slab in our DFT code, with a search for lower electronic states, 2 runs (84 to 100 atoms): 56 to 90 s each on 16 vCPUs (AMD EPYC, Intel Xeon).", "RPBE single point on a slab in our DFT code, with a search for lower electronic states, 2 runs (84 to 100 atoms): 31 to 49 s each on 16 vCPUs (AMD EPYC, Intel Xeon).", "searches for saddles and their ends with a learned potential, and not DFT (100 atoms): 40 s on one shared H100.", "rev-vdW-DF2 force constants of an adsorbate by finite differences in our DFT code, 3 runs (100 atoms): 323 to 1,107 s each on 16 vCPUs (AMD EPYC, Intel Xeon)."]}